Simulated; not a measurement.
{"title": "A matched pair for the selective deposition of HfO₂: HfCp₂Cl₂, with no inhibitor, on oxidised Mo and on SiO₂", "precursor": "HfCp₂Cl₂ [dichlorobis(cyclopentadienyl)hafnium]", "series": ["Selective deposition: HfCp₂Cl₂ [dichlorobis(cyclopentadienyl)hafnium], with no inhibitor, on two surfaces. The first is each member in turn, and the second is amorphous SiO₂ with 4.1 OH per nm²", "Selective deposition: each precursor, with no inhibitor, on two surfaces. The first is amorphous MoO₃ with 4.1 OH per nm² (a model of molybdenum's native oxide), and the second is amorphous SiO₂ with 4.1 OH per nm²"], "method": "Plane-wave PAW DFT, on periodic slabs. Learned potentials quenched any glass and proposed the poses and paths, and r²SCAN+rVV10 refined the lowest, so it gives the structures, bond lengths and charges. The other functionals' energies are single points on those structures, with hybrids only where the slab has a gap. A lower pose or path may exist, and only a few sorts of first reaction were searched.", "known_errors": "Such calculations failed our test of whether they predict a measured selectivity. A kinetic rule, which we fixed beforehand, turned their energies into a call of growth on one surface, on the other, or with no selectivity. It was right for 22 of 50 published cases (44%), where always saying “no selectivity” is right for 25. Of the 25 selective cases it got 6 and had 3 backwards, and it called 9 of the other 25 selective. Where all the functionals agreed it was right for 19 of 38. On 24 further cases it got 11, as does that same guess. This tests the slabs, the energies and that rule together, and says nothing of any one energy's accuracy. The simpler comparisons of rates that are given here weren't tested themselves, and neither they nor the methods' agreement should be read as a forecast of whether or where a film grows. Each surface is one small, ideal patch, which is taken to stay as it is. A rate is that of the most reactive site that was found, however scarce, so a face with few such sites can seem as reactive as one with many. Steps, grain boundaries, dirt, later reactions, the precursor's decomposition in the gas and the growth of nuclei are left out, so a ratio of first steps' rates isn't a film's selectivity. This method's transition states missed our check against measurements: r²SCAN+rVV10 put 18 of 19, mostly of small molecules on silicon and metals, lower against the gas than experiments do, and was off by 0.38 eV on average (76% of their mean size, or 3.7 decades in a rate at 250 °C), and rev-vdW-DF2 by 0.30 eV (59%). A second check judged r²SCAN+rVV10's mean errors by pass marks that we fixed beforehand. Its measurements are mostly of small molecules, and its desorptions mostly of weakly bound ones, near 200 K. The 55 free-energy barriers to desorption from metals were 22% off, mostly too high, which passes, but is no better than guessing one value for all (rev-vdW-DF2 was 30% off, mostly too low, and misses). Without Au and Ag r²SCAN+rVV10's error is 32%, which would miss. The 31 on bare oxides and graphite were 18% off, which passes (rev-vdW-DF2 was 29% off, and misses). The 20 prefactors of desorption were 1.5 decades off, mostly too high, which only just passes, but is no better than guessing one value for all. The 16 free-energy barriers to a first reaction on metals were 26% off, mostly too low, which misses (rev-vdW-DF2 was 26% off, mostly too low, and misses). The 14 free-energy barriers to a layer's decomposition on metals were 51% off, mostly too high, which misses, and is no better than guessing one value for all (rev-vdW-DF2 was 50% off, and misses). The worst was four times too high, in a perfect layer that left its fragments no free site, and 3 more layers gave no value. The 10 chances that a precursor reacts at a collision were 4.2 decades off, too high in 8, which misses, and is no better than guessing one value for all (rev-vdW-DF2 was 4.0 decades off, too high in 8, and misses). About half of those references are our estimates from the dose that saturates a face, whereas the calculation is for its best site. The 12 chances that H₂ or CH₄ reacts at a collision with a metal were 1.6 decades off, too high in 12, which passes (rev-vdW-DF2 was 1.0 decades off, too high in 10, and passes). The 43 full layers' densities were 27% off, which misses. On metals the outcome was right for 42 of 43 molecules that react on heating, and 18 of 27 that leave whole, which misses. Another 5 of its slowest cases hadn't ended. No rate was checked for a precursor of Mo, Ru or Hf, on a native oxide, or for any precursor on a layer. The SiO₂ slab isn't in its lowest form. The values here count from the slab as it was prepared, unless they say otherwise.", "definitions": "Energies are electronic ones, in eV, with no zero-point term. A binding energy, a top and a reaction energy count from the surface and the molecule apart, and are negative where they lie lower. A reaction's top is its highest saddle, or what stands in for one, and its products may lie higher still. Its barrier is that top above the whole molecule's bound state, as it's given. No barrier was searched between that state and the gas or a path's start, so the desorption barrier is taken as the binding's size. A reaction's values are those of the site where its path was followed, and its product may lie lower at another. A table of the fastest reaction's rates takes each method's own fastest at each temperature. A star marks what is bound to the surface, and ·H a molecule or ligand that has taken up a hydrogen.", "rates": {"about": "Rates are by transition-state theory, from each named method's energies on r²SCAN+rVV10's structures, with a value for each temperature. The spread is the range of the methods' logarithms. rev-vdW-DF2 and optB88-vdW are close kin, so their agreement shows little. Gases are ideal, with their translation, rigid rotation, symmetry number and spin. Calculated vibrations are r²SCAN+rVV10's harmonic ones, of the whole molecule and of the surface's light atoms that it engages. A small imaginary one counts as real, and any under 50 cm⁻¹ is raised to that. Estimated vibrations come from a rule of ours, which turns a gas's rigid motions into soft vibrations and is fitted to calculated ones, so their prefactors are only typical ones. On 919 calculated states, most of them outside that fit, it misses the free energy's thermal part by 12% on average (about 13-fold in a rate at 280 °C), and by far more with bulky ligands, so it's shifted to match a like calculated state where there is one. Every site is taken to cover 0.2 nm², to match the calculated one, to ignore its neighbours and to trap each molecule that strikes it while it's empty. Desorption follows from that by detailed balance. “At once” marks a constant over kT/h, about 10¹³ s⁻¹, where this theory fails and no spread is given. A reaction's rate is how fast an unreacted site is converted for good, if that were its only reaction. A product can fall back until its by-product leaves, or until a further step uses it up, which is assumed to take a second. Only the time that a site spends unreacted is counted, so a rate can exceed that step's. A reaction with no barrier, whose product lies below the bound molecule, is taken straight from the gas, with no wait as that molecule, so its rate is an upper limit. The rate includes the wait for a molecule, so it can't exceed the collisions, and methods that all reach that limit may still differ on the barrier. Tunnelling, other conformers and a weakly bound molecule's free gliding are left out, so the spread isn't the whole error. These are single steps on an ideal face, and not rates of growth.", "celsius": [150, 250, 350], "pressures_Pa": {"precursor": 10}}, "surfaces": {"oxidised Mo": {"is": "amorphous MoO₃ with 4.1 OH per nm² (a model of molybdenum's native oxide)", "note": "This is one patch of 1.5 nm² of one glass, whose sites differ from each other and from other patches'. It has a hollow about 5 Å deep. All of its Mo is Mo(VI), where a real native oxide has lower oxides and the metal beneath it, which can take or give electrons.", "slab's_band_edges_from_the_vacuum_eV": {"r²SCAN+rVV10": {"highest_filled": -8.36, "lowest_empty": -6.07}, "HSE06-D3(BJ)": {"highest_filled": -9.15, "lowest_empty": -5.84}}}, "SiO₂": {"is": "amorphous SiO₂ with 4.1 OH per nm²", "note": "This is one patch of 1.5 nm² of one glass, whose sites differ from each other and from other patches'. It has strained small rings, and hollows about 5 Å deep.", "its_form_here": "These are the values of another form of the surface, 0.02 eV below the prepared one in r²SCAN+rVV10, to which it relaxed once a molecule was taken off.", "slab's_band_edges_from_the_vacuum_eV": {"r²SCAN+rVV10": {"highest_filled": -7.93, "lowest_empty": -1.73}, "HSE06-D3(BJ)": {"highest_filled": -8.87, "lowest_empty": -1.55}}}}, "precursor_on_the_clean_surfaces": {"oxidised Mo": {"cell": "1.46 nm², 105 atoms before the gas, 1×1 k-points and 540 eV", "doubts": ["Some of these results are doubtful; see the notes after them."], "whole_molecule": {"held_by": "1 bond between its Hf and the face's O and 2 hydrogen bonds between its Cl and the face's H", "shortest_distances_Å": {"its Hf to the face's O": 2.27, "its Cl to the face's H": 2.05}, "its_most_stretched_bond": "Hf–Cl, by 10%", "bader_charge_of_the_bound_molecule_e": 0.2, "binding_energy_eV": {"r²SCAN+rVV10": -1.03, "rev-vdW-DF2": -0.86, "optB88-vdW": -1.17, "HSE06-D3(BJ)": -0.74, "spread": "0.43 eV (42%)"}, "vibrations": "calculated", "desorption": {"log10_prefactor_per_second_at_250_C": 18.4, "log10_rate_constant_per_second": {"r²SCAN+rVV10": [7.2, 9.3, 10.8], "rev-vdW-DF2": [9.2, 11.0, 12.2], "optB88-vdW": [5.6, 8.0, 9.7], "HSE06-D3(BJ)": [10.6, 12.1, "at once"], "spread": [5.0, null]}}}, "fastest_reaction_by_r²SCAN+rVV10_at_250_C": {"equation": "O–H* + HfCp₂Cl₂ → O–Hf(C₅H₅)₂Cl* + HCl", "doubts": ["Some of these results are doubtful; see the notes after them."], "sort": "exchange of its Cl with the face's O–H", "lengths_at_its_top_Å": {"O–H, parting": 1.48, "H–Cl, forming": 1.37, "Hf–O, forming": 2.08}, "reaction_energy_with_the_by_product_in_the_gas_eV": {"r²SCAN+rVV10": -0.56, "rev-vdW-DF2": -0.55, "optB88-vdW": -0.8, "HSE06-D3(BJ)": -0.34, "spread": "0.46 eV (82%)"}, "vibrations": "calculated and estimated", "log10_prefactor_per_second_at_250_C": 13.0, "notes_on_the_results": {"doubts": ["A constrained structure stands in for its transition state, so its rate is rough."]}}, "other_reactions": [{"equation": "HfCp₂Cl₂ → Hf(C₅H₅)₂Cl* + Cl*", "doubts": ["Some of these results are doubtful; see the notes after them."], "r²SCAN+rVV10": {"reaction_energy_eV": -1.29}, "notes_on_the_results": {"doubts": ["No barrier was found.", "At 250 °C its product mostly falls back.", "Its path starts from a shallow minimum 0.55 eV above the bound molecule in r²SCAN+rVV10, so a molecule that has settled needs at least that much."]}}, {"equation": "O–H* + HfCp₂Cl₂ → O–Hf(C₅H₅)Cl₂* + CpH", "doubts": ["Some of these results are doubtful; see the notes after them."], "r²SCAN+rVV10": {"reaction_energy_with_the_by_product_in_the_gas_eV": -0.69}, "notes_on_the_results": {"doubts": ["Its top is a constrained structure, and no saddle.", "A neighbouring proton served, and at the path's end its group hasn't got the reacting group's own in return."]}}], "notes_on_the_results": {"doubts": ["D3's coefficients for Mo switch near these structures, by a step of about 0.18 eV for each such atom, so HSE06-D3(BJ)'s values are less sure."]}}, "SiO₂": {"cell": "1.45 nm², 101 atoms before the gas, 1×1 k-points and 540 eV", "whole_molecule": {"held_by": "1 hydrogen bond between its Cl and the face's H", "shortest_distances_Å": {"its Cl to the face's H": 2.09}, "bader_charge_of_the_bound_molecule_e": 0.07, "binding_energy_eV": {"r²SCAN+rVV10": -1.31, "rev-vdW-DF2": -1.22, "optB88-vdW": -1.56, "HSE06-D3(BJ)": -1.51, "ωB97M-V": -1.39, "spread": "0.34 eV (26%)"}, "vibrations": "calculated", "desorption": {"log10_prefactor_per_second_at_250_C": 18.4, "log10_rate_constant_per_second": {"r²SCAN+rVV10": [4.0, 6.7, 8.6], "rev-vdW-DF2": [5.1, 7.6, 9.3], "optB88-vdW": [1.0, 4.3, 6.6], "HSE06-D3(BJ)": [1.6, 4.8, 7.0], "ωB97M-V": [3.0, 6.0, 7.9], "spread": [3.3, 2.7]}}}, "fastest_reaction_by_r²SCAN+rVV10_at_250_C": {"equation": "O–H* + HfCp₂Cl₂ → O–Hf(C₅H₅)₂Cl* + HCl", "sort": "exchange of its Cl with the face's O–H", "lengths_at_its_top_Å": {"O–H, parting": 1.08, "H–Cl, forming": 1.72, "Hf–O, forming": 2.19}, "reaction_energy_with_the_by_product_in_the_gas_eV": {"r²SCAN+rVV10": -0.23, "rev-vdW-DF2": -0.16, "optB88-vdW": -0.34, "HSE06-D3(BJ)": -0.26, "ωB97M-V": -0.26, "spread": "0.18 eV (78%)"}, "desorption_barrier_of_the_by_product_eV": {"r²SCAN+rVV10": 0.3, "rev-vdW-DF2": 0.26, "optB88-vdW": 0.33, "HSE06-D3(BJ)": 0.27, "ωB97M-V": 0.26, "spread": "0.07 eV (23%)"}, "vibrations": "calculated", "log10_prefactor_per_second_at_250_C": 11.3, "notes_on_the_results": {"doubts": ["A path with a saddle 0.41 eV lower was passed over, for its poorer product or its other stages."]}}, "other_reactions": [{"equation": "O–H* + HfCp₂Cl₂ → O–Hf(C₅H₅)Cl₂* + CpH", "r²SCAN+rVV10": {"reaction_energy_with_the_by_product_in_the_gas_eV": -0.76}, "notes_on_the_results": {"doubts": ["A neighbouring proton served, and at the path's end its group hasn't got the reacting group's own in return."]}}]}}, "comparison": {"about": "These are calculated steps on ideal slabs, and no forecast of whether or where a film grows, even where the methods agree. A rule that we built on such steps called 22 of 50 published cases of selective deposition rightly (44%), where always saying “no selectivity” gets 25. What follows comes from the same states as the rates above. The precursor's uptake is how often an empty site gains it for at least a second. Where the bound molecule stays that long, every collision is assumed to count, less any that a calculated saddle before that state turns back. Otherwise it's the collisions times the chance of its likeliest reaction that leaves its central atom there. It has a range where a product can fall back or carry that atom off, or where the whole molecule, if it ignored its neighbours, would fill most sites but leaves within a second, as the further step that uses that state up takes a second or no time. Where r²SCAN+rVV10 has a by-product leave within that second, its calculated exit is the further step, and gives no range.", "log10_of_the_precursor's_uptake_on_oxidised Mo_over_that_on_SiO₂": {"r²SCAN+rVV10": ["0.0 to 2.0"], "rev-vdW-DF2": [3.9, 4.5, 4.9], "optB88-vdW": ["0.0 to 1.1", 2.2], "HSE06-D3(BJ)": ["0.0 to 1.8", 2.8, 3.1]}, "at_250_C": "By r²SCAN+rVV10, on oxidised Mo the precursor is taken up by reacting (O–H* + HfCp₂Cl₂ → O–Hf(C₅H₅)₂Cl* + HCl), at very roughly 10^4 s⁻¹. On oxidised Mo the top is no saddle, so the rate is rough. On SiO₂ the precursor is taken up by reacting (O–H* + HfCp₂Cl₂ → O–Hf(C₅H₅)₂Cl* + HCl), at about 10^1 s⁻¹. On SiO₂ that reaction may have an easier way than the one that is given, so the rate may be too low. Its calculated uptake is at least tenfold faster on oxidised Mo by all 4 methods. It's over 1 s⁻¹ on both by r²SCAN+rVV10, optB88-vdW and HSE06-D3(BJ)."}, "run_times": {"about": "Measured hours of all the calculations that this pair draws on, most of which other records share. A card is a GPU.", "programs": ["dft", "dft", "PET-MAD-S 1.6.0", "simple-dftd3 1.7"], "r²SCAN+rVV10": {"core_hours": 351.85, "card_hours": 0.24}, "rev-vdW-DF2": {"core_hours": 10.12}, "optB88-vdW": {"core_hours": 8.97}, "HSE06-D3(BJ)": {"core_hours": 28.5, "card_hours": 0.06}, "ωB97M-V": {"core_hours": 0.3, "card_hours": 0.12}, "searches, and other runs": {"core_hours": 243.15, "card_hours": 0.22}}}